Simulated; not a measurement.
{"formula": "SrAu6Ga", "space_group": "R-3m", "property": "plasma frequency and Fermi velocity", "method": {"name": "r²SCAN", "program": "The DFT code and BoltzTraP2 26.3.1", "known_error": "In our tests on 28 metals, its plasma frequencies missed the measured ones by 13% in the median and were mostly too high, most of all in the magnets Fe and FeSn, at 1.7 and 2.6 times the measured."}, "notes": ["BoltzTraP2 interpolated the bands from 396 irreducible k-points. The sums over the Fermi surface are at 300 K, without spin–orbit coupling. The plasma frequency is Drude's, unscreened. All electrons are taken to have one mean free path λ, which isn't calculated. Correlations that make electrons heavier are left out."], "values": {"plasma_frequency_eV": 4.2, "rms_fermi_velocity_1e5_m_per_s": 8.35, "resistivity_times_mean_free_path_1e-16_ohm_m2": 24.8, "lowest_plasma_frequency_eV": 2.03, "highest_plasma_frequency_eV": 4.94, "resistivity_times_mean_free_path_along_best_axis_1e-16_ohm_m2": 18.2, "resistivity_times_mean_free_path_along_worst_axis_1e-16_ohm_m2": 91.1}, "structure": {"cell": {"a": 6.944, "c": 12.611}, "sites": [["Sr", "3a", 0, 0, 0], ["Au", "18h", 0.1313, 0.8687, 0.2275], ["Ga", "3b", 0, 0, 0.5]], "relaxed_in": "r²SCAN", "starting_structure": "a calculated one from the Alexandria database"}, "ground_state": {"method": "r²SCAN", "program": "dft", "energy_above_hull_meV_per_atom": 60, "magnetic_order": "none"}, "notes_on_the_results": {"notes": ["The plasma frequency is 4.94 eV in the ab plane and 2.03 along c, with a root mean square of 4.20. On their own k-mesh, these sums have 0.21 states per eV and atom at the Fermi level.", "The resistivity times λ is 18.2 × 10⁻¹⁶ Ω m² in the ab plane and 91.1 along c, with a harmonic mean of 24.8."]}, "run_times": {"this_property": ["r²SCAN single point with band energies (8 atoms, 7×7×7 k-mesh, bands at 58 k-points): 19 s on 4 vCPUs (AMD EPYC).", "r²SCAN single point with band energies, 4 runs (8 atoms, 7×7×7 k-mesh): from 9 s (bands at 396 k-points) to 22 s (bands at 320 k-points) on 16 vCPUs (AMD EPYC), summing to 59 s.", "BoltzTraP2, band interpolation and Boltzmann transport, 3 runs (8 atoms, 4 bands): from 9 s (144 irreducible k-points) to 11 s (58 irreducible k-points) on 4 vCPUs (AMD EPYC), summing to 29 s.", "Together these used 19 vCPU-minutes."]}}